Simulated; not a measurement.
{"formula": "ScZrPt4Si2", "space_group": "Amm2", "property": "optical response and colour of a metal", "method": {"name": "r²SCAN", "program": "dft", "known_error": "In our tests on 21 metals, its reflectance near 633 nm missed the measured one by 4 percentage points in the median, but by 19 to 28 in copper, TiN and AuAl₂, and in an earlier test by 38 in VN."}, "notes": ["The spectrum is that of independent particles, without local fields or spin–orbit coupling. The free electrons' damping isn't calculated, but taken as 0.1 eV. The transitions between bands are smeared by 0.1 eV, and their lifetimes, which would smooth peaks and dips, are left out.", "A reflectance is a flat surface's at normal incidence, and the colour is that of its mirror reflection in daylight. They and ε are means over polarisations. The film is free-standing and has that mean ε, and the sunlight is AM1.5G. The sphere is far smaller than the wavelength, and a value for a range is a mean over photon energy.", "The lowest plasmon is taken as the first energy at which ε₁ rises through zero with an ε₂ under 2, or under 5 if that zero is sharp. The strongest peak of energy loss can lie far higher. Over 8 eV ε₁ often grazes zero, so the plasmon can be many eV wide, and another zero could have counted. Its energy hasn't been tested against measurement."], "values": {"unscreened_plasma_energy_of_free_electrons_eV": 3.3, "least_unscreened_plasma_energy_over_polarisations_eV": 2.3, "polarisation_of_plasmon_and_onset": "along b", "lowest_plasmon_eV": 18.24, "interband_onset_eV": null, "reflectance_percent": {"450 nm": 52, "550 nm": 52, "633 nm": 50, "650 nm": 49}, "permittivity_at_633_nm": {"ε1": 15, "ε2": 22}, "interband_ε2": {"0.5 eV": 20, "0.75 eV": 16, "1 eV": 12, "1.25 eV": 15, "1.5 eV": 17, "2 eV": 22, "3 eV": 18, "5 eV": 9.7}, "colour_CIELAB": {"L*": 77, "a*": -2, "b*": -1, "C*": 2}, "sunlight_absorbed_by_an_opaque_piece_percent": 50, "daylight_through_a_10_nm_film_percent": 18, "width_of_hyperbolic_range_eV": 0.0, "absorption_of_a_small_sphere_in_water_um2_per_um3": {"400 to 700 nm": 9.8, "700 to 1350 nm": 3.9}, "mean_interband_ε2_from_800_to_2500_nm": 15}, "structure": {"cell": {"a": 6.913, "b": 3.818, "c": 9.692}, "sites": [["Sc", "2a", 0, 0, 0], ["Zr", "2b", 0.5, 0, 0.1098], ["Pt", "4c", 0.2021, 0, 0.6941], ["Pt", "4c", 0.2979, 0, 0.4145], ["Si", "2a", 0, 0, 0.2835], ["Si", "2b", 0.5, 0, 0.8261]], "relaxed_in": "r²SCAN", "starting_structure": "a calculated one from the Open Quantum Materials Database"}, "ground_state": {"method": "r²SCAN", "program": "dft", "energy_above_hull_meV_per_atom": 0, "magnetic_order": "none"}, "notes_on_the_results": {"notes": ["The free electrons' plasma energy is 3.30 eV (3.4 along a, 4.0 along b and 2.3 along c). The plasmon is given for light polarised along b, where the crystal conducts best. That polarisation's ε₁ first rises through zero at 0.86 eV, but with an ε₂ of 14 that is too damped to count as a plasmon. The lowest zero that is sharp, or has little loss, is the plasmon at 18.24 eV.", "Up to 8 eV, the mean ε₂ of the transitions between bands has a local peak of 24 at 2.3 eV. For light polarised along b, the ε₂ of the transitions between bands is already over 1 at 0.3 eV, the lowest energy that is looked at, so no onset is given. A clear window, in which it stays under 1 just above the plasmon, is looked for only where the plasmon lies under 5 eV.", "At 633 nm, depending on the polarisation, it reflects 48% along a, 47% along b and 55% along c, a contrast of 8 points.", "Between 0.5 and 5 eV, a small sphere of it in water absorbs with its most prominent peak at 0.80 eV, where its cross-section for each volume is 4.9 μm² per μm³ and ε is 1.3 + 10i for the polarisation that absorbs most. By 5 eV that cross-section has risen further, to 47. The sphere's plasmon needs ε₁ near −3.5 and a small ε₂.", "From 2.44 eV to 5.86 eV, ε₁ is negative for one polarisation and positive for another, and that is the widest of several such stretches. But to count as hyperbolic it has to be larger in size than ε₂ in both, and no such range is 0.05 eV wide. Within that stretch it comes nearest at 3.25 eV, where ε is 5.7 + 17i along a, 2.3 + 16i along b and −3.5 + 10i along c."]}, "run_times": {"this_property": ["r²SCAN single point with independent-particle optics (8 atoms, 540 k-points, 270-point k-mesh for the optics, 122 bands, k·p interpolation between the k-points): 1.8 min on 4 vCPUs (AMD EPYC)."]}}